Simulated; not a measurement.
{"formula": "Ba4Pt3O9", "space_group": "P1", "property": "band gap", "method": {"name": "HSE06, without phonons or spin–orbit coupling, but for the values that name the coupling", "program": "dft", "known_error": "We have no test on such crystals, and in our tests on nine compounds of Pd, Pt or Ir without moments, none an oxide, fluoride or chloride, HSE06 missed the measured gap by 0.3 eV on average, either way."}, "notes": ["If this gap lies between the filled and the empty d levels of Pt, excitations within that shell can absorb light far below it.", "The change that spin–orbit coupling makes to the gap is from HSE06 made self-consistent with it.", "Coordinates of k are in the reciprocal axes of the conventional cell."], "structure": {"cell": {"a": 8.625, "b": 10.063, "c": 10.143, "alpha": 60.35, "beta": 89.81, "gamma": 89.71}, "sites": [["Ba", "1a", 0, 0, 0], ["Ba", "1a", -0.0002, 0.6528, 0.6919], ["Ba", "1a", 0.0015, 0.2883, 0.3358], ["Ba", "1a", 0.2513, 0.6898, 0.0032], ["Ba", "1a", 0.2509, 0.972, 0.3419], ["Ba", "1a", 0.2531, 0.3096, 0.6539], ["Ba", "1a", 0.499, 0.3356, 0.3128], ["Ba", "1a", 0.5014, 0.9915, 0.0178], ["Ba", "1a", 0.5033, 0.6278, 0.6704], ["Ba", "1a", 0.7485, 0.985, 0.3292], ["Ba", "1a", 0.7506, 0.6726, 0.0035], ["Ba", "1a", 0.7522, 0.3109, 0.6751], ["Pt", "1a", 0.0067, 0.5704, 0.4122], ["Pt", "1a", 0.1557, 0.9857, 0.6741], ["Pt", "1a", 0.2512, 0.3975, 0.9309], ["Pt", "1a", 0.3453, 0.6508, 0.3365], ["Pt", "1a", 0.4943, 0.9821, 0.5981], ["Pt", "1a", 0.5902, 0.3213, 0.0088], ["Pt", "1a", 0.6686, 0.6493, 0.3364], ["Pt", "1a", 0.8322, 0.9856, 0.6752], ["Pt", "1a", 0.9125, 0.3194, 0.0088], ["O", "1a", 0.024, 0.1413, 0.1772], ["O", "1a", 0.067, 0.3229, 0.8568], ["O", "1a", 0.0682, 0.4703, 0.0096], ["O", "1a", 0.1914, 0.5026, 0.3289], ["O", "1a", 0.1916, 0.6394, 0.4921], ["O", "1a", 0.2301, 0.8285, 0.1745], ["O", "1a", 0.273, 0.0022, 0.8353], ["O", "1a", 0.3062, 0.1297, 0.514], ["O", "1a", 0.3113, 0.8324, 0.6789], ["O", "1a", 0.4342, 0.4766, 0.0018], ["O", "1a", 0.4368, 0.3192, 0.8587], ["O", "1a", 0.4767, 0.1507, 0.1814], ["O", "1a", 0.5069, 0.4838, 0.49], ["O", "1a", 0.5072, 0.6569, 0.1834], ["O", "1a", 0.5066, 0.7899, 0.3508], ["O", "1a", 0.6772, 0.8333, 0.6824], ["O", "1a", 0.6797, 0.13, 0.5208], ["O", "1a", 0.7159, 0.9993, 0.8361], ["O", "1a", 0.7508, 0.1778, 0.0028], ["O", "1a", 0.751, 0.3268, 0.1526], ["O", "1a", 0.7525, 0.4779, 0.8524], ["O", "1a", 0.7829, 0.8218, 0.1731], ["O", "1a", 0.8207, 0.6393, 0.4908], ["O", "1a", 0.8248, 0.5025, 0.3305], ["O", "1a", 0.9932, 0.141, 0.6606], ["O", "1a", 0.995, 0.9699, 0.5251], ["O", "1a", 0.9949, 0.8399, 0.8276]], "relaxed_in": "r²SCAN", "starting_structure": "a calculated one from the Materials Project"}, "values": {"band_gap_eV": 3.32, "gap_type": "indirect", "valence_top_at": "zone-boundary point k = (0.5, 0, 0.5)", "conduction_bottom_at": "Γ", "least_direct_gap_eV": 3.42, "least_direct_gap_at": "Γ", "band_gap_with_spin_orbit_eV": 3.21, "least_direct_gap_with_spin_orbit_eV": 3.31}, "ground_state": {"method": "r²SCAN", "program": "dft", "energy_above_hull_meV_per_atom": 0, "band_gap_eV": 2.02, "band_gap_with_spin_orbit_eV": 1.93, "magnetic_order": "none"}, "run_times": {"this_property": ["HSE06 single point with band energies, 2 runs (48 atoms, 8 k-points): 83 s (bands at 2 k-points) and 89 s (bands at 4 k-points) on 32 vCPUs (Intel Xeon).", "HSE06+SOC single point with band energies (48 atoms, 8 k-points, bands at 2 k-points): 15 min on 32 vCPUs (Intel Xeon).", "Together these used 9.6 vCPU-hours."]}}